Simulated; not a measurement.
{"step": "Si2* → 2 Si*", "face": "γ-TiAl(110)", "about": "Part of a survey of atoms and small clusters of C, B, Si and P, some with N or O, which a precursor or co-reactant might leave in the thermal atomic layer deposition of TiAl on itself. The slab was cut from the crystal at rev-vdW-DF2's lattice (a = 2.808, c = 4.064 Å), and is 8.4 Å thick, with its lowest 57% of atoms held and Al outermost. Its indices are those of the usual four-atom cell, whose a is √2 times that one. In rev-vdW-DF2 it had the lowest surface energy, by only 1 to 3%, of 8 endings of 5 low-index faces that aren't polar, each in its smallest cell, at chemical potentials midway between those of the film's equilibria with its two neighbouring solids. In rev-vdW-DF2's tests of this slab with Cl, CO and an adatom, a finer k-mesh than the energies' moved an energy of adsorption by up to 0.02 eV (1.3%), a wider cell (where the site was the same) by 0.02 eV (1.4%), and more held layers by 0.09 eV (6.0%), where the percentages are of those energies' mean size. The film is taken to be this form of the crystal, though it may grow in another, or be amorphous. The clean slab has no moment in rev-vdW-DF2, but r²SCAN+rVV10 has a magnetic state that is 5 meV an atom lower, which isn't used.", "method": "Plane-wave PAW DFT in our DFT code. rev-vdW-DF2 made the structures and vibrations, from starts that learned potentials proposed, and r²SCAN+rVV10, optB88-vdW and RPBE are single points on those structures. optB88-vdW is close kin to rev-vdW-DF2, so their agreement shows little, and RPBE has no dispersion, so it binds large fragments too weakly. A star marks what is adsorbed. Each fragment is alone in its cell on a clean face, where a film that grows is crowded and rough. Energies are electronic, with no zero-point energy unless they say so. The slab is Al48Ti36, with its lowest 48 atoms held, in a cell of 1.37 nm² by 22.5 Å, with a dipole correction. Its k-mesh is 2×2 shifted for structures and 3×3 for energies, which are extrapolated from a Gaussian smearing of 0.2 eV. Each energy had a search for lower electronic states. rev-vdW-DF2's also tested for a magnet, and the other methods have spin only where it found one. Wavenumbers are with the slab held still, so by the reduced mass the stretch of a bond to one of its atoms is too low, by up to about half where that atom is much the lighter. Reactants and products are each at their lowest found, and apart, from runs that aren't among those timed here. Atoms count as bonded within 1.22 times the sum of their covalent radii plus 0.1 Å, and hollows of different stacking aren't told apart.", "search": "The learned potential PET-MAD began 18 scans and 40 guesses with the bonds half made, and refined the lowest, which it also tried at 24 other places. Another learned potential climbed from 32 copies of the lowest tops. DFT tried 2 of the lowest paths, and a lower one may exist. Moves between sites and conformers are taken to be faster than the step. One calculator jumped between all these structures, which is the likely cause of any warning on its trajectory's energy.", "known_errors": ["Against 15 barriers of small molecules on Ru, Rh, Ir and NiAl, derived from measurements (three are those of functionals that match molecular beams, one of them RPBE), the mean absolute error was 0.41 eV (46% of the mean size) in rev-vdW-DF2, 0.50 (55%) in r²SCAN+rVV10, 0.35 (39%) in optB88-vdW and 0.16 (18%) in RPBE. On average rev-vdW-DF2 put the 7 from the gas 0.56 eV (77%) too low, the 5 splittings on the surface 0.29 eV (31%) too low and the 3 recombinations 0.28 eV (22%) too high. In rev-vdW-DF2, 29 differences between them of over 0.2 eV (0.87 on average) were 58% off, and 86% had the right sign. So rev-vdW-DF2 missed our pass mark (0.2 eV and 25%, with differences under 50% off and 85% right in sign). RPBE met it. Trends between faces are barely tested. No measured case had a halogen, a precursor or a large ligand, or was on Mo or a silicide.", "No measured case had B, Si, P, a bare cluster or a C–C scission, and the error in an energy of formation grows with each atom.", "A random 162 steps were searched again on PET-MAD alone, about three times as hard and from another seed. In rev-vdW-DF2 its top was over 0.1 eV lower (about 14% of a typical barrier) in 24, and that much higher in 11. Only 10 of the lower ones were converged saddles that lead to the products, and those were at most 0.5 eV lower.", "As a test of the program alone, VASP made r²SCAN+rVV10 single points on the same structures for 1099 steps of smaller fragments without spin. Its barriers differed from our DFT code's by a mean 0.004 eV (0.6% of their mean size), and by at most 0.03."], "outcome": "The top is a saddle that was converged on DFT's forces, with a negative curvature along its mode. DFT relaxations from its two sides gave the structures before and after it. Those could stop at 0.05 eV/Å, so either may be a shelf and no true minimum.", "top_above_the_reactants_eV": {"rev-vdW-DF2": 0.53, "r²SCAN+rVV10": 0.59, "optB88-vdW": 0.52, "RPBE": 0.51, "range": "0.08 eV, 15% of their mean size (0.07 eV without RPBE)"}, "reaction_energy_eV": {"rev-vdW-DF2": 0.51, "r²SCAN+rVV10": 0.54, "optB88-vdW": 0.5, "RPBE": 0.47, "range": "0.07 eV, 14% of their mean size (0.04 eV without RPBE)", "signs": "agree"}, "rates": {"about": "By transition-state theory, at kT/h over the highest in free energy of the top and the two sides, with no tunnelling, diffusion or count of equivalent paths. Where two fragments meet, a constant is per site, and is to be multiplied by both coverages. The adsorbate's atoms vibrate harmonically on a rigid slab, with imaginary modes and those under 50 cm⁻¹ raised to that, which understates the entropy of what is loosely bound.", "°C": [200, 300, 400], "forward": {"rev-vdW-DF2_zero_point_change_to_the_top_eV": -0.02, "rev-vdW-DF2_prefactor_over_the_top_at_300_°C_per_s": "1.0e+13", "log10_rate_constant_per_s": {"rev-vdW-DF2": [7.6, 8.6, 9.3], "r²SCAN+rVV10": [7.0, 8.1, 8.8], "optB88-vdW": [7.7, 8.7, 9.4], "RPBE": [7.8, 8.7, 9.4], "range": [0.8, 0.6, 0.6], "range_without_RPBE": [0.7, 0.6, 0.6]}}, "backward": {"rev-vdW-DF2_zero_point_change_to_the_top_eV": -0.01, "rev-vdW-DF2_prefactor_over_the_top_at_300_°C_per_s": "2.2e+12", "log10_rate_constant_per_s": {"rev-vdW-DF2": [12.2, 12.2, 12.2], "r²SCAN+rVV10": [11.9, 12.0, 12.0], "optB88-vdW": [12.2, 12.2, 12.3], "RPBE": [11.9, 12.0, 12.1], "range": [0.3, 0.2, 0.3], "range_without_RPBE": [0.3, 0.2, 0.3]}}}, "in_rev-vdW-DF2": {"apart": {"Si2*": "Si to 2 Al and 2 Ti (×2)", "Si*": "Si to 2 Al and 2 Ti"}, "along_the_path": {"before": {"eV_against_the_top_on_the_structures_mesh": -0.54, "parting_Si1–Si2_Å": 2.39, "bonded": "Si to 2 Al and 2 Ti (×2)"}, "top": {"eV_against_the_top_on_the_structures_mesh": 0.0, "parting_Si1–Si2_Å": 3.8, "bonded": "Si to 2 Al and 2 Ti; Si to 4 Al and 1 Ti"}, "after": {"eV_against_the_top_on_the_structures_mesh": -0.07, "parting_Si1–Si2_Å": 4.5, "bonded": "Si to 2 Al and 2 Ti (×2)"}}, "at_the_top": {"bonds_to_the_slab_Å": {"Si1–Al(s)": [2.43, 2.43], "Si1–Ti(s)": [2.66, 2.82], "Si2–Ti(s)": [2.53], "Si2–Al(s)": [2.65, 2.65, 2.78, 2.79]}, "bader_charge_e": -2.64, "bader_charges_e": {"Si1": -1.45, "Si2": -1.19}, "work_function_eV": {"clean": 4.29, "with_it": 4.59}, "d_band_centre_of_the_bonded_atoms_when_clean_eV": 1.13, "largest_move_of_a_slab_atom_Å": 0.21, "wavenumbers_cm-1": "10 72 198 205 244 304", "structure_Å": "Si1 0.00 0.00 1.04; Si2 0.01 -3.80 1.04; Ti(s) 0.00 -1.18 -1.35; Ti(s) -0.01 1.60 -1.28; Al(s) 2.22 0.25 0.08; Al(s) -2.22 0.25 0.08; Ti(s) 0.01 -3.95 -1.48; Al(s) 2.12 -2.57 0.02; Al(s) -2.12 -2.57 0.02; Al(s) 2.09 -5.34 0.02; Al(s) -2.07 -5.33 0.01"}}, "doubts": ["Some of these results are doubtful; see the notes after them."], "notes_on_the_results": {"doubts": ["On a rigid slab the saddle has no imaginary mode, so its lowest one is left out of the rates."]}, "run_times": ["a search for a fragment's poses with the learned potential PET-MAD (86 atoms): 115 s on 16 vCPUs (AMD EPYC).", "a search for a step's saddles with the learned potential PET-MAD (86 atoms): 756 s on 16 vCPUs (AMD EPYC).", "rev-vdW-DF2 search for a saddle and its ends in our DFT code, with the learned potential PET-MAD choosing the steps, 2 runs (86 atoms): 94 to 472 s each on 16 vCPUs (AMD EPYC).", "rev-vdW-DF2 relaxation of a slab in our DFT code (84 atoms): 24 s on 16 vCPUs (AMD EPYC).", "rev-vdW-DF2 single point on a slab in our DFT code, with a search for lower electronic states, 3 runs (84 to 86 atoms): 16 to 291 s each on 16 vCPUs (AMD EPYC).", "r²SCAN+rVV10 single point on a slab in our DFT code, with a search for lower electronic states, 2 runs (84 to 86 atoms): 80 to 456 s each on 16 vCPUs (AMD EPYC, Intel Xeon).", "optB88-vdW single point on a slab in our DFT code, with a search for lower electronic states, 2 runs (84 to 86 atoms): 35 to 164 s each on 16 vCPUs (AMD EPYC).", "RPBE single point on a slab in our DFT code, with a search for lower electronic states, 2 runs (84 to 86 atoms): 23 to 69 s each on 16 vCPUs (AMD EPYC, Intel Xeon).", "searches for saddles and their ends with a learned potential, and not DFT (86 atoms): 5 s on one shared H100.", "rev-vdW-DF2 force constants of an adsorbate by finite differences in our DFT code (86 atoms): 283 s on 16 vCPUs (AMD EPYC)."]}